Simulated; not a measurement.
{"formula": "Sc2MnPd9", "space_group": "P4/mmm", "property": "relaxed structure and formation energy", "method": {"name": "r²SCAN", "program": "dft", "known_error": "On magnetic metals in our tests, it missed measured formation enthalpies by 0.08 eV per atom and volumes by 2% on average. Its competing phases and elements may have used any of our builds. Put on one zero, their energies agreed within 0.13 meV per atom in nine of ten, but about one magnetic run in fifty ended in another state."}, "notes": ["A learned potential took the relaxation's first steps, and DFT finished it. No distortion of lower symmetry was looked for, except any that an order of spins or orbitals brings, so the crystal may be unstable against one.", "The hull is built from a list of measured and predicted phases of these elements, in the same method. Most of those were relaxed by a learned potential and then loosely by DFT, which in a few left the potential's cell as it was.", "In our tests the cohesive energies of 22 transition metals missed by 0.4 eV per atom on average, and a compound carries its elements' errors in proportion.", "The states at the Fermi level are averaged over about 0.1 eV.", "A label such as Pd1 counts that element's sites, in the structure's order.", "The formation energy is relative to hcp Sc (ferromagnetic in r²SCAN, unlike the real metal; the moments lower that metal by about 40 meV per Sc atom), antiferromagnetic δ-Mn (lower in r²SCAN than its usual form) and fcc Pd (ferromagnetic in r²SCAN, unlike the real metal; the moments lower that metal by about 10 meV per Pd atom).", "Our list of phases has no other structure of this formula, so none was compared.", "r²SCAN can give a metal moments that are too large, or that the real one lacks, and can choose the wrong order."], "caution": "Some of these results are doubtful; see the notes after them.", "structure": {"cell": {"a": 3.949, "c": 11.871}, "sites": [["Sc", "2g", 0, 0, 0.3304], ["Mn", "1a", 0, 0, 0], ["Pd", "1c", 0.5, 0.5, 0], ["Pd", "2e", 0, 0.5, 0.5], ["Pd", "2h", 0.5, 0.5, 0.3322], ["Pd", "4i", 0, 0.5, 0.1632]], "relaxed_in": "r²SCAN", "before_relaxation": {"source": "a calculated one from the Alexandria database", "space_group": "P4/mmm", "cell": {"a": 3.978, "c": 11.953}, "sites": [["Sc", "2g", 0, 0, 0.33], ["Mn", "1a", 0, 0, 0], ["Pd", "1c", 0.5, 0.5, 0], ["Pd", "2e", 0, 0.5, 0.5], ["Pd", "2h", 0.5, 0.5, 0.3314], ["Pd", "4i", 0, 0.5, 0.1621]]}}, "values": {"formation_energy_eV_per_atom": -0.692, "energy_above_hull_meV_per_atom": 8, "cohesive_energy_eV_per_atom": 4.71, "band_gap_eV": 0.0, "states_at_fermi_level_per_eV_per_atom": 0.77, "unenhanced_sommerfeld_coefficient_mJ_per_K2_per_mol_of_atoms": 1.81, "density_g_per_cm3": 9.89, "volume_Å3_per_atom": 15.42, "magnetic_order": "antiferromagnetic", "kind_of_order_is_decided_in_this_method": false, "net_moment_μB_per_formula_unit": 0.0, "dimensions_of_bonding": 3, "is_polar": false, "nearest_neighbours_Å": {"Mn–Pd": 2.77, "Pd–Pd": 2.77, "Sc–Pd": 2.79}, "neighbours": {"Sc": "12 Pd (4 at 2.79, 4 at 2.80 and 4 at 2.82 Å) [cuboctahedron]", "Mn": "12 Pd (8 at 2.77 and 4 at 2.79 Å) [cuboctahedron]", "Pd1": "8 Pd at 2.77 Å and 4 Mn at 2.79 Å [cuboctahedron]", "Pd2": "8 Pd (4 at 2.79 and 4 at 2.80 Å) and 4 Sc at 2.82 Å [cuboctahedron]", "Pd3": "4 Sc at 2.79 Å and 8 Pd (4 at 2.80 and 4 at 2.81 Å) [cuboctahedron]", "Pd4": "2 Mn at 2.77 Å, 8 Pd (2 at 2.77, 4 at 2.79 and 2 at 2.81 Å) and 2 Sc at 2.80 Å [cuboctahedron]"}, "shortest_distances_of_other_pairs_Å": {"Sc–Mn": 3.92, "Sc–Sc": 3.95, "Mn–Mn": 3.95}, "lowest_mixture_of_other_formulas": [{"formula": "ScPd3", "space_group": "Pm-3m", "share_of_atoms": 0.667, "formation_energy_eV_per_atom": -0.867, "structure_is_from": "the Materials Project"}, {"formula": "MnPd3", "space_group": "I4/mmm", "share_of_atoms": 0.333, "formation_energy_eV_per_atom": -0.364, "structure_is_from": "the Materials Project"}], "energy_above_that_mixture_meV_per_atom": 8}, "notes_on_the_results": {"notes": ["The magnetic order is undecided, since the lowest states are too close to rank with confidence."]}, "run_times": {"relaxation_and_ground_state": ["The learned potential PET-OMat, first guess at the structure, which DFT may not use (12 atoms): 9 s on 4 vCPUs (AMD EPYC).", "r²SCAN single point, 2 runs (12 atoms, spin-polarised): 16 s (50 k-points) and 23 s (256 k-points, light settings) on 4 vCPUs (AMD EPYC).", "r²SCAN single point, 10 runs (spin-polarised): from 9 s (12 atoms, 486 k-points) to 1.9 min (48 atoms, 98 k-points, light settings) on 16 vCPUs (AMD EPYC), summing to 4.9 min.", "r²SCAN relaxation (12 atoms, 196 k-points, spin-polarised, 6 steps): 14 s on 16 vCPUs (AMD EPYC).", "r²SCAN single point with band energies (24 atoms, 324 k-points, bands at 77 k-points, spin-polarised): 63 s on 16 vCPUs (AMD EPYC).", "Together these used 1.7 vCPU-hours."]}}